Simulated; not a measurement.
{"formula": "Gd2O2S", "space_group": "P-3m1", "property": "dielectric response", "method": {"name": "r²SCAN finite displacements for the vibrations and the Born charges, by forces and Berry phases, and HSE06 perturbation theory for the electronic permittivity, at 0 K, in its magnetic order and averaged over that order's domains", "program": "dft", "known_error": "In our tests of this method on magnetic insulators in which HSE06 gave a value, most of them with a U, the electronic permittivity was typically 5% from the measured one (12 crystals, whose mean errors reached 10%), and the static one typically 7% (15, many measured at room temperature, whose mean errors reached 21%)."}, "notes": ["The indices and the reflectance, at normal incidence, hold well below the gap and above the vibrations, and the polarisability is by Clausius and Mossotti's relation. A single permittivity is a mean over directions, and the single index and the reflectance follow from the mean electronic permittivity. The principal indices are listed lowest first, and the birefringence is their spread.", "Tensors have x along a and y in the plane of a and b, and a Born tensor is that of the atom at its site's listed position, with a row for each direction of the field.", "The listed frequencies are harmonic, at Γ and transverse, with each degenerate set given once. Stability away from Γ wasn't calculated.", "The remaining notes are on the crystal's structure and ground state.", "The gap in r²SCAN is typically 20 to 30% too narrow, by our tests.", "r²SCAN can choose the wrong magnetic order, or give one to a crystal that really has none."], "caution": "Some of these results are doubtful; see the notes after them.", "structure": {"cell": {"a": 3.854, "c": 6.67}, "sites": [["Gd", "2d", "1/3", "2/3", 0.2816], ["O", "2d", "1/3", "2/3", 0.6288], ["S", "1a", 0, 0, 0]], "relaxed_in": "r²SCAN", "starting_structure": "a measured one from the Crystallography Open Database"}, "values": {"static_permittivity": 13.9, "electronic_permittivity": 4.71, "ionic_permittivity": 9.2, "refractive_index": 2.17, "principal_refractive_indices": [2.168, 2.171, 2.171], "birefringence": 0.002, "reflectance_below_the_gap": 0.136, "electronic_polarisability_Å3_per_formula_unit": 11.3, "static_permittivity_tensor": [[13.8, 0, 0], [0, 13.8, 0], [0, 0, 14.2]], "electronic_permittivity_tensor": [[4.71, 0, 0], [0, 4.71, 0], [0, 0, 4.7]], "born_charges_e": [{"site": "Gd", "mean": 3.88, "tensor": [[3.84, 0, 0], [0, 3.84, 0], [0, 0, 3.98]]}, {"site": "O", "mean": -2.74, "tensor": [[-2.72, 0, 0], [0, -2.72, 0], [0, 0, -2.78]]}, {"site": "S", "mean": -2.28, "tensor": [[-2.23, 0, 0], [0, -2.23, 0], [0, 0, -2.39]]}], "infrared_active_frequencies_cm-1": [201, 237, 350, 432], "permittivity_that_each_adds": [3.1, 2.55, 2.94, 0.61], "other_optical_frequencies_cm-1": [105, 191, 415, 444], "highest_polar_longitudinal_frequency_cm-1": 550}, "measured": ["Measured: refractive index 2.2."], "ground_state": {"method": "r²SCAN", "program": "dft", "energy_above_hull_meV_per_atom": 0, "magnetic_order": "antiferromagnetic"}, "notes_on_the_results": {"notes": ["Those differ slightly, which adds to the error of any difference between the runs, and can by itself fail a check.", "Perturbation theory here doesn't take r²SCAN with spin, so the electronic permittivity is HSE06's, on the same structure. The field's k-mesh was a little too coarse. So HSE06's response is corrected by half of the change that PBEsol shows from that mesh to a converged one, since HSE06's electronic permittivity changed by about that share in our tests. Uncorrected, the mean electronic permittivity is 4.61.", "Of the 9.20 that the ions add to the mean permittivity, 3.10 comes from the vibration at 201 cm⁻¹ (kinetic energy 89% S and 10% Gd), 2.94 from that at 350 cm⁻¹ (91% O) and 2.55 from that at 237 cm⁻¹ (74% S, 15% Gd and 11% O). The polar vibrations' mean frequency, weighted by what each adds and taken over inverse squares, is 248 cm⁻¹.", "The lowest optical vibration's kinetic energy is 98% Gd, and the highest one's 99% O.", "The structure's symmetry forbids piezoelectricity.", "For comparison, the crystal was relaxed again and calculated wholly in PBEsol. Its volume there is 3.1% smaller. Its gap on the k-mesh is then 2.33 eV. That gives a mean electronic permittivity of 5.76 and a static one of 15.1, with the lowest vibration at 105 cm⁻¹. That relaxation, and any run in PBEsol with phonons or Berry phases, count in this record's times, but not in its values."]}, "run_times": {"this_property": ["r²SCAN finite-difference Γ-point phonons with their ground state (10 atoms, 48 k-points, spin-polarised): 93 s on 16 vCPUs (Intel Xeon).", "r²SCAN single point with Berry-phase polarisation, 6 runs (10 atoms, 144 k-points, spin-polarised): 25 to 52 s each on 4 vCPUs (Intel Xeon), summing to 4.5 min.", "r²SCAN single point with Berry-phase polarisation, 5 runs (10 atoms, 144 k-points, spin-polarised): 13 to 21 s each on 16 vCPUs, summing to 85 s.", "HSE06 single point (10 atoms, 16 k-points, spin-polarised): 21 s on 16 vCPUs (Intel Xeon).", "HSE06 DFPT permittivity and Born charges with their ground state (10 atoms, 16 k-points, spin-polarised): 12 min on 16 vCPUs (Intel Xeon).", "PBEsol single point, 3 runs (10 atoms, spin-polarised): from 11 s (48 k-points) to 22 s (240 k-points) on 4 vCPUs, summing to 54 s.", "PBEsol single point with band energies, 2 runs (10 atoms, 240 k-points, spin-polarised): 14 s (bands at 104 k-points) and 15 s (bands at 112 k-points) on 16 vCPUs.", "PBEsol single point with band energies, 2 runs (10 atoms, 240 k-points, spin-polarised): 24 s (bands at 10 k-points) and 24 s (bands at 11 k-points) on 4 vCPUs.", "PBEsol DFPT permittivity and Born charges with their ground state (10 atoms, 16 k-points, spin-polarised): 90 s on 4 vCPUs (Intel Xeon).", "PBEsol DFPT permittivity and Born charges with their ground state (10 atoms, 80 k-points, further k-points of its own for the field's response, spin-polarised): 50 s on 16 vCPUs (Intel Xeon).", "PBEsol relaxation (10 atoms, 48 k-points, spin-polarised, 6 steps): 17 s on 4 vCPUs (AMD EPYC).", "PBEsol DFPT Γ-point phonons, permittivity and Born charges with their ground state (10 atoms, 80 k-points, further k-points of its own for the field's response, spin-polarised): 54 s on 16 vCPUs (Intel Xeon).", "Together these used 5.3 vCPU-hours."]}}